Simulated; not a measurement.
{"formula": "YCuS2", "space_group": "P3m1", "property": "band gap", "method": {"name": "HSE06, without phonons or spin–orbit coupling, but for the values that name the coupling", "program": "dft", "known_error": "In our tests on 80 compounds of Cu or Ag, HSE06 missed the measured gap by 0.35 eV on average, and was usually too narrow."}, "caution": "The crystal's structure or ground state is in some doubt; see the notes after the results.", "values": {"band_gap_eV": 2.35, "gap_type": "indirect", "valence_top_at": "Γ", "conduction_bottom_at": "L", "least_direct_gap_eV": 3.04, "least_direct_gap_at": "L", "band_gap_with_spin_orbit_eV": 2.33}, "structure": {"cell": {"a": 3.911, "c": 6.115}, "sites": [["Y", "1a", 0, 0, 0], ["Cu", "1b", "1/3", "2/3", 0.3918], ["S", "1b", "1/3", "2/3", 0.7656], ["S", "1c", "2/3", "1/3", 0.273]], "relaxed_in": "r²SCAN", "starting_structure": "a calculated one from the Alexandria database"}, "ground_state": {"method": "r²SCAN", "program": "dft", "energy_above_hull_meV_per_atom": 5, "band_gap_eV": 1.58, "magnetic_order": "none"}, "notes_on_the_results": {"notes": ["The gap with spin–orbit coupling is HSE06's, less the 0.02 eV that the coupling takes from the gap in r²SCAN on this structure.", "The remaining notes are on the crystal's structure and ground state.", "The crystal lies 5 meV per atom above another structure of this formula, one from the Materials Project in space group Pnma."]}, "run_times": {"this_property": ["HSE06 single point (4 atoms, 144 k-points): 10 s on 16 vCPUs (AMD EPYC).", "r²SCAN+SOC single point with band energies (4 atoms, 144 k-points, with a search for the band edges over many further k-points): 12 s on 4 vCPUs (AMD EPYC).", "Together these used 3.5 vCPU-minutes.", "Of these, the runs added for a study of the band edges with spin–orbit coupling (methods run: r²SCAN+SOC) used 48 vCPU-seconds.", "A calculation may also rest on runs that weren't added for it."]}}